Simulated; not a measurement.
{"formula": "Sr2Cu6ZnAl", "space_group": "C2/m", "property": "Bader charges", "method": {"name": "r²SCAN, with Bader's analysis of the density", "program": "our DFT code", "known_error": "In our tests on over 100 crystals, our DFT code's and VASP's mean charges of an element differed by 0.01 e in the median, and by about 0.3 e at most, in perchlorates, where our DFT code's match a calculation with all the electrons."}, "notes": ["Sites are numbered by element in the order of the structure's list, and are given only where an element's atoms differ by 0.05 e or more.", "A Bader charge is not an oxidation state: in a salt it's usually smaller, and in an alloy it also counts how the atoms share the space.", "Our own script averages the atoms' charges, and gives any maximum of the density on a bond between two like atoms of a non-metal or metalloid to those atoms.", "Electrons between the atoms, as in an electride, count as an atom's unless the density has a maximum there."], "values": {"mean_charges_e": {"Sr": 1.38, "Cu": -0.6, "Zn": -0.18, "Al": 1.03}, "charges_of_unlike_sites_e": {"Cu1": -0.43, "Cu2": -0.69}, "mean_basin_volumes_Å3": {"Sr": 20.1, "Cu": 19.3, "Zn": 19.5, "Al": 14.5}}, "structure": {"cell": {"a": 12.252, "b": 5.098, "c": 8.271, "beta": 132.51}, "sites": [["Sr", "4i", 0.2542, 0, 0.8148], ["Cu", "4i", 0.2499, 0, 0.4102], ["Cu", "8j", 0.0363, 0.247, 0.2885], ["Zn", "2a", 0, 0, 0], ["Al", "2d", 0, 0.5, 0.5]], "relaxed_in": "r²SCAN", "starting_structure": "a calculated one from the Alexandria database"}, "ground_state": {"method": "r²SCAN", "program": "our DFT code", "energy_above_hull_meV_per_atom": 73, "magnetic_order": "none"}, "run_times": {"this_property": ["Our DFT code, r²SCAN single point with Bader charges (10 atoms, 480 k-points): 12 s on 16 vCPUs (AMD EPYC)."]}}